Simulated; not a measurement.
{"formula": "Ca8AuAs5", "space_group": "I-4", "property": "refractive index and optical absorption", "method": {"name": "r²SCAN+rVV10 by independent particles, moved to HSE06's gap, without excitons, local fields, phonons or spin–orbit coupling", "program": "dft", "known_error": "In our tests on 54 crystals with direct gaps over 1.2 eV, it missed the refractive index measured below the gap by 3% on average, while Abbe numbers were about a quarter too high, and absorption near the edge was often only half the measured."}, "notes": ["If p, d or f levels of Au form a band edge, spin–orbit coupling mixes them, which can brighten a weak or forbidden transition, though not one that parity forbids.", "The onsets share the error of HSE06's gap. In our tests on 150 semiconductors to which it gave 1 to 4 eV, HSE06 missed the measured gap by 0.3 eV on average, and was up to about 1 eV too narrow in ionic ones.", "Coordinates of k are in the reciprocal axes of the conventional cell.", "The remaining notes are on the crystal's structure and ground state.", "The gap in r²SCAN+rVV10 is typically 20 to 30% too narrow, by our tests.", "With spin–orbit coupling a gap in r²SCAN+rVV10 is usually too narrow, so it needn't be nearer the real one than the gap without."], "caution": "Some of these results are doubtful; see the notes after them.", "structure": {"cell": {"a": 8.938, "c": 8.854}, "sites": [["Ca", "8g", 0.0729, 0.3324, 0.9462], ["Ca", "8g", 0.072, 0.1877, 0.3161], ["Au", "2a", 0, 0, 0], ["As", "2c", 0, 0.5, 0.25], ["As", "8g", 0.1342, 0.2514, 0.6315]], "relaxed_in": "r²SCAN+rVV10", "starting_structure": "a guess, made by putting other elements into another crystal's structure, and relaxing or resizing it with learned potentials"}, "values": {"refractive_index_at_long_wavelengths": 3.16, "electronic_permittivity": 10.0, "refractive_index_at_589_nm": 3.98, "refractive_index_at_589_nm_by_polarisation": {"across c": 4.07, "along c": 3.84}, "birefringence_at_long_wavelengths": 0.096, "birefringence_at_589_nm": 0.232, "abbe_number": null, "onset_of_direct_absorption_at_1_per_μm_eV": 1.67, "onset_above_band_gap_eV": 0.21, "onset_of_direct_absorption_at_10_per_μm_eV": 1.73, "direct_absorption_at_589_nm_per_μm": 20, "efficiency_of_an_ideal_solar_cell_0.5_μm_thick_by_direct_absorption_percent": 24.9}, "ground_state": {"method": "r²SCAN+rVV10", "program": "dft", "energy_above_hull_meV_per_atom": 0, "magnetic_order": "none"}, "notes_on_the_results": {"notes": ["Every transition is moved up by 0.30 eV, which makes the least direct gap 1.67 eV, as in HSE06. The band gap in HSE06 is 1.46 eV, and without phonons nothing is absorbed between the two.", "The transition across r²SCAN+rVV10's least direct gap, at a point near k = (0.5, 0, 0.22), is weak: its Kane energy 2|p|²/m is 0.07 eV, as a mean over polarisations (0.06 across c and 0.08 along c). The first transition at that point whose mean Kane energy is 1 eV or more lies 1.29 eV higher. But absorption is strong just above that gap, so the transition across the least direct gap doesn't describe the edge.", "Up to 9 eV, the mean ε₂, smoothed by 0.1 eV, has peaks of 13 at 3.3 eV and 8.1 at 5.9 eV.", "Light of 589 nm lies above the direct gap, so the index there is the real part of a complex one, which we haven't tested and which can change fast with the wavelength. The mean index doesn't rise from 656 nm to 486, where it is 3.97 and 3.56, so it has no Abbe number.", "Sunlight (AM1.5G) offers 30.6 mA/cm² above the band gap of 1.46 eV, of which a film 500 nm thick on a mirror, with no reflection at its front, absorbs 23.5 by direct transitions. With only the radiative loss of a perfect absorber with that gap, a film's efficiency would be 24.9%.", "Spin–orbit coupling, which is left out, narrows the least direct gap by 0.28 eV, and may move the onsets by as much. A solar cell's efficiency could be far from this one."]}, "run_times": {"this_property": ["HSE06 single point with band energies (14 atoms, 45 k-points, bands at 7 k-points): 43 s on 16 vCPUs (AMD EPYC).", "r²SCAN+rVV10 single point with independent-particle optics (14 atoms, 4×4×4 k-mesh, 192 bands, k·p interpolation between the k-points): 62 s on 4 vCPUs (AMD EPYC).", "r²SCAN+rVV10 single point with independent-particle optics (14 atoms, 4×4×4 k-mesh, 1 k-point for the optics, 62 empty bands): 34 s on 4 vCPUs (AMD EPYC).", "Together these used 18 vCPU-minutes."]}}